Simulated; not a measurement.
{"material": "amorphous SiO₂/largely crystalline HfO₂ with an oxide layer of 50% Eu and 50% Lu, at 10.9×10¹⁴ cations/cm²", "family": "thinner and thicker dipole layers between amorphous silica and largely crystalline hafnia", "design": {"dopant": "Eu", "codopant": "Lu", "share": 50, "cations": 12}, "added_cations_1e14_per_cm2": {"Eu": 5.44, "Lu": 5.44}, "method": "Learned potentials made this structure. NEP89 quenched the two films, and PET-MAD relaxed them, and then, with every mass set to 25 u, melted the middle of the stack at 5000 K, held it at 3200 K for 4.5 ps, cooled it to 1400 K in 9 ps and then to 100 K, and relaxed it. r²SCAN in VASP at 420 eV (PAW, Γ point, dipole correction) then relaxed it for up to 12 steps, towards 0.12 eV/Å. Atoms tagged 0 stayed where the potentials put them, and those tagged 2 moved as one body. A threshold shift is the vacuum step of a blank, which is the same stack with a layer of HfO₂, less this stack's. The learned potential is poor for open 4f shells, so it melted Y in place of Eu, and only the DFT relaxation tells the two apart. There Eu is trivalent, with its 4f electrons held in the core, so their levels are left out of the gap. Our DFT code has no PAW file of Eu, Gd or Yb with 4f in the core, so VASP calculated these cells. The undoped ones are our DFT code's. The blank's layer has as many cations as this one. What HSE06 adds to the blank is taken from a blank with eight. No cell was tested for whether bonds still join the silica to the hafnia.", "check_against_measurements": "At this dose the method failed its check. With La, Al and Y, mean shifts from the blank were 0.37 V off, where predicting no shift gives 0.29, though the three came out in the measured order. From the stack with no layer, which wasn't the check's zero, they were 0.20 V off. The measured values were interpolated or scaled from other doses, and the other elements and quantities are unchecked at this one. No measured shift was compared for Eu. No measured shift was compared for Lu.", "limits": "There is no silicon channel, gate metal or fixed charge, and the layer was put at the interface by hand. The potentials have no explicit long-range electrostatics. PET-MAD's energies favour large dipoles more than r²SCAN's do, so it probably exaggerates differences between layers. The slab's free faces can set its gap. The melt's height is fixed by an assumed volume for each oxide, which the added thickness mostly repeats.", "note": "This is one small glass. Its step scatters from glass to glass by 0.6 to 1.2 V, depending on the layer, so only the mean of many is a prediction. A state's shares are of its weight inside VASP's PAW spheres, and another division would give other shares.", "zero_of_the_shifts": "The blank only adds HfO₂ to HfO₂, which should shift nothing, yet its vacuum step lies 0.41 ± 0.05 V from that of the stack with no layer, for an unknown cause. So the zero of these shifts is unsure by about that much, and those from the blank were mostly more negative than the measured ones.", "threshold_shift_of_all_cells_V": {"mean": -0.545, "standard_error": 0.083, "cells": 128, "mean_from_the_stack_with_no_layer": -0.135}, "r2SCAN": {"vacuum_step_hafnia_less_silica_eV": -1.147, "slab_gap_eV": 4.357, "highest_filled_state_shares": {"O": 0.94, "Si": 0.0, "Hf": 0.06, "Lu": 0.0, "Eu": 0.0}, "lowest_empty_state_shares": {"O": 0.16, "Si": 0.0, "Hf": 0.75, "Lu": 0.05, "Eu": 0.04}, "threshold_shift_V": -0.54, "largest_force_left_eV_per_angstrom": 0.167, "dopants": {"Eu": {"effective_coordination_number": 5.25, "oxygen_bond_angstrom": 2.319, "share_of_its_oxygens_on_Si": 0.58, "share_of_its_oxygens_on_Hf": 0.46}, "Lu": {"effective_coordination_number": 5.4, "oxygen_bond_angstrom": 2.182, "share_of_its_oxygens_on_Si": 0.45, "share_of_its_oxygens_on_Hf": 0.55}}, "Si_O_Si_bridges": 36, "oxygens_on_one_Si": 25, "O_O_bonds": 0}, "structure_from_the_learned_potentials": {"cell_angstrom": [10.5, 10.5, 31.0], "elements": "O O O O O Si O Si O O O O Si O Si O Si O Si O O O O Si O Si Si Si O Si O O O Si O Si Si O Si Si O O Si O O Si O Si O O O O O O O Si Si O O O O Si O O O O O O Si O O Si O Hf O O O O Hf Hf O O Hf O O Hf O O Hf O Hf O O O O O Hf O Hf O O O O O O O Hf O O O Hf Hf Hf O O Hf O Hf Hf O O O Hf Hf Hf O O O O O O Hf Hf Hf O O Hf O O O O O O Hf Lu O Eu O O Lu Lu Lu O O Eu O Eu O Eu Eu O O O Eu O Lu O Lu O O O O O O", "tags": "000101110101011001100000000101101110000000101101110011000101111110111101122221211211221121212222121122221221211221121212221111222112111211111212111111111111111111111111111111", "positions_angstrom": [[1.98, 3.914, 8.169], [7.871, 2.614, 8.287], [5.545, 5.747, 6.791], [4.728, 7.914, 10.378], [4.013, 0.08, 6.211], [2.632, 1.219, 14.749], [6.896, 3.169, 10.299], [1.326, 6.175, 11.398], [9.98, 6.447, 5.409], [1.415, 4.666, 15.031], [4.756, 4.007, 8.558], [6.289, 10.026, 12.797], [0.583, 4.335, 8.898], [6.898, 9.443, 10.345], [3.409, 8.46, 11.156], [0.914, 9.46, 9.148], [7.845, 2.907, 6.672], [8.338, 2.928, 18.511], [1.909, 0.109, 9.737], [8.814, 4.104, 6.151], [8.344, 1.584, 5.836], [6.611, 7.559, 8.468], [1.002, 4.284, 5.755], [5.262, 9.753, 6.827], [1.362, 9.98, 6.635], [8.335, 0.04, 6.359], [10.143, 5.045, 6.25], [10.043, 0.96, 11.627], [5.351, 8.254, 6.203], [3.441, 7.557, 18.212], [10.113, 1.798, 13.013], [2.798, 0.661, 8.462], [8.785, 1.582, 10.701], [5.198, 8.934, 13.409], [8.5, 0.292, 18.181], [9.176, 7.733, 6.048], [5.084, 4.227, 6.989], [10.095, 8.07, 7.344], [2.203, 3.553, 6.581], [0.196, 9.522, 7.7], [6.27, 3.27, 6.421], [4.989, 9.603, 8.414], [5.243, 0.826, 20.97], [9.394, 0.018, 7.614], [9.545, 9.976, 12.112], [5.286, 3.473, 10.03], [2.123, 1.965, 6.276], [2.715, 5.336, 14.255], [5.98, 7.53, 13.219], [4.767, 4.423, 11.241], [6.756, 10.362, 6.698], [8.835, 9.25, 5.43], [2.159, 7.475, 10.926], [3.559, 6.53, 14.935], [10.26, 2.956, 9.071], [2.582, 0.539, 6.863], [6.294, 7.138, 6.921], [3.023, 9.944, 10.675], [7.734, 7.048, 6.24], [3.93, 4.284, 13.863], [9.058, 4.305, 10.642], [9.16, 5.297, 11.89], [8.35, 0.682, 15.02], [1.949, 2.364, 13.856], [0.957, 0.997, 10.753], [10.331, 5.324, 7.852], [2.034, 5.671, 12.752], [1.203, 5.048, 10.245], [8.649, 2.97, 9.716], [5.16, 9.326, 14.97], [3.7, 4.014, 6.173], [5.846, 8.65, 9.424], [1.354, 0.562, 18.371], [1.779, 7.33, 24.063], [5.276, 0.647, 25.591], [0.028, 0.96, 23.764], [5.275, 3.454, 25.529], [1.764, 7.494, 21.863], [8.779, 2.08, 24.058], [7.228, 9.024, 21.528], [6.606, 0.897, 20.09], [1.776, 0.647, 25.586], [3.428, 3.729, 21.3], [7.022, 8.607, 16.953], [5.28, 8.707, 25.537], [5.279, 7.331, 24.068], [8.953, 7.946, 14.144], [8.975, 10.118, 20.998], [3.529, 9.996, 25.162], [2.098, 6.788, 17.987], [0.03, 9.998, 25.16], [4.579, 5.093, 20.607], [3.528, 0.962, 23.771], [8.779, 5.895, 25.588], [5.274, 5.894, 25.591], [7.032, 8.739, 23.586], [8.442, 1.886, 16.65], [0.028, 6.214, 23.769], [1.86, 10.003, 16.819], [10.412, 7.909, 19.648], [1.777, 5.894, 25.584], [3.528, 6.214, 23.768], [1.775, 3.454, 25.524], [7.028, 6.215, 23.776], [4.874, 2.192, 21.718], [3.522, 3.484, 23.574], [0.026, 4.743, 25.153], [3.643, 7.805, 19.829], [0.028, 8.734, 23.583], [8.901, 2.349, 21.784], [0.089, 3.528, 21.48], [3.524, 4.744, 25.155], [5.277, 2.08, 24.062], [5.409, 10.09, 22.006], [0.126, 2.208, 19.802], [7.03, 9.997, 25.167], [5.397, 7.559, 21.833], [1.777, 2.079, 24.055], [8.898, 4.864, 18.616], [1.781, 8.705, 25.532], [8.777, 3.456, 25.527], [0.023, 3.485, 23.57], [1.349, 2.669, 17.897], [3.531, 8.855, 21.522], [8.671, 1.416, 19.976], [9.048, 6.309, 17.21], [7.026, 3.488, 23.576], [7.028, 0.965, 23.777], [8.78, 8.706, 25.54], [2.811, 2.904, 19.421], [1.751, 4.789, 21.324], [7.026, 4.745, 25.16], [5.663, 6.592, 19.933], [0.025, 8.696, 21.464], [7.268, 5.66, 19.399], [8.783, 0.648, 25.588], [0.089, 3.204, 14.478], [1.774, 2.313, 21.96], [6.068, 2.33, 12.955], [1.72, 10.342, 14.769], [6.711, 8.519, 19.691], [3.537, 8.738, 23.581], [6.434, 1.425, 16.675], [8.779, 7.333, 24.068], [3.927, 2.658, 12.53], [9.809, 5.048, 20.404], [5.521, 7.278, 15.873], [4.045, 1.052, 14.014], [8.732, 7.713, 21.965], [2.047, 1.034, 20.289], [6.577, 1.11, 11.211], [8.761, 5.913, 15.118], [9.611, 4.651, 13.316], [1.741, 9.891, 21.466], [7.973, 8.269, 12.208], [2.744, 1.46, 16.381], [6.175, 10.191, 18.031], [3.53, 8.983, 17.408], [5.814, 5.3, 13.061], [9.951, 9.876, 14.436], [0.509, 4.397, 18.198], [4.856, 6.761, 17.969], [3.762, 8.732, 12.709], [9.02, 8.449, 17.892], [7.742, 6.032, 12.089], [6.147, 0.904, 14.596], [6.729, 5.686, 15.044], [1.179, 6.141, 19.765], [4.701, 1.986, 10.503], [8.866, 3.66, 15.652], [10.224, 6.548, 11.629], [4.039, 0.141, 20.079], [0.137, 2.024, 16.296], [0.088, 9.17, 16.531]]}, "structure_after_r2SCAN": {"cell_angstrom": [10.5, 10.5, 31.0], "elements": "O O O O O Si O Si O O O O Si O Si O Si O Si O O O O Si O Si Si Si O Si O O O Si O Si Si O Si Si O O Si O O Si O Si O O O O O O O Si Si O O O O Si O O O O O O Si O O Si O Hf O O O O Hf Hf O O Hf O O Hf O O Hf O Hf O O O O O Hf O Hf O O O O O O O Hf O O O Hf Hf Hf O O Hf O Hf Hf O O O Hf Hf Hf O O O O O O Hf Hf Hf O O Hf O O O O O O Hf Lu O Eu O O Lu Lu Lu O O Eu O Eu O Eu Eu O O O Eu O Lu O Lu O O O O O O", "tags": "000101110101011001100000000101101110000000101101110011000101111110111101122221211211221121212222121122221221211221121212221111222112111211111212111111111111111111111111111111", "positions_angstrom": [[1.98, 3.914, 8.169], [7.871, 2.614, 8.287], [5.545, 5.747, 6.791], [4.741, 7.941, 10.39], [4.013, 0.08, 6.211], [2.623, 1.223, 14.76], [6.879, 3.176, 10.291], [1.3, 6.189, 11.381], [9.98, 6.447, 5.409], [1.368, 4.612, 14.995], [4.756, 4.007, 8.558], [6.241, 10.051, 12.722], [0.583, 4.335, 8.898], [6.916, 9.488, 10.29], [3.4, 8.466, 11.155], [0.914, 9.46, 9.148], [7.845, 2.907, 6.672], [8.285, 2.87, 18.442], [1.906, 0.116, 9.732], [8.814, 4.104, 6.151], [8.344, 1.584, 5.836], [6.611, 7.559, 8.468], [1.002, 4.284, 5.755], [5.262, 9.753, 6.827], [1.362, 9.98, 6.635], [8.335, 0.04, 6.359], [10.143, 5.045, 6.25], [10.038, 0.966, 11.584], [5.351, 8.254, 6.203], [3.478, 7.535, 18.126], [10.086, 1.816, 12.959], [2.798, 0.661, 8.462], [8.762, 1.572, 10.674], [5.198, 8.947, 13.382], [8.493, 0.294, 18.053], [9.176, 7.733, 6.048], [5.084, 4.227, 6.989], [10.095, 8.07, 7.344], [2.203, 3.553, 6.581], [0.196, 9.522, 7.7], [6.27, 3.27, 6.421], [4.989, 9.603, 8.414], [5.224, 0.762, 20.869], [9.394, 0.018, 7.614], [9.592, 9.968, 12.05], [5.265, 3.446, 10.014], [2.123, 1.965, 6.276], [2.663, 5.3, 14.221], [5.967, 7.53, 13.224], [4.675, 4.367, 11.208], [6.756, 10.362, 6.698], [8.835, 9.25, 5.43], [2.16, 7.471, 10.908], [3.514, 6.48, 14.907], [10.26, 2.956, 9.071], [2.582, 0.539, 6.863], [6.294, 7.138, 6.921], [3.008, 9.948, 10.679], [7.734, 7.048, 6.24], [3.846, 4.231, 13.792], [9.056, 4.3, 10.607], [9.14, 5.287, 11.852], [8.3, 0.704, 14.922], [1.895, 2.317, 13.837], [0.959, 1.026, 10.729], [10.331, 5.324, 7.852], [1.964, 5.688, 12.75], [1.188, 5.047, 10.243], [8.645, 2.967, 9.705], [5.184, 9.38, 14.932], [3.7, 4.014, 6.173], [5.852, 8.663, 9.416], [1.363, 0.477, 18.298], [1.762, 7.279, 23.914], [5.26, 0.596, 25.441], [0.012, 0.91, 23.615], [5.258, 3.403, 25.379], [1.777, 7.448, 21.757], [8.763, 2.029, 23.909], [7.221, 8.997, 21.399], [6.623, 0.796, 20.034], [1.76, 0.596, 25.436], [3.403, 3.676, 21.155], [6.979, 8.597, 16.878], [5.263, 8.656, 25.388], [5.263, 7.28, 23.918], [8.957, 7.905, 14.121], [9.01, 10.032, 20.809], [3.513, 9.945, 25.013], [2.075, 6.887, 17.864], [0.013, 9.947, 25.011], [4.578, 5.029, 20.503], [3.511, 0.911, 23.621], [8.762, 5.844, 25.439], [5.257, 5.843, 25.441], [7.016, 8.688, 23.436], [8.394, 1.852, 16.594], [0.011, 6.163, 23.619], [1.885, 9.898, 16.783], [10.427, 7.762, 19.576], [1.76, 5.843, 25.434], [3.511, 6.163, 23.619], [1.758, 3.403, 25.374], [7.011, 6.164, 23.626], [4.845, 2.141, 21.59], [3.505, 3.433, 23.424], [0.009, 4.692, 25.004], [3.686, 7.758, 19.735], [0.011, 8.683, 23.433], [8.905, 2.276, 21.654], [0.071, 3.469, 21.341], [3.508, 4.693, 25.005], [5.26, 2.029, 23.912], [5.367, 10.022, 21.9], [0.118, 2.146, 19.669], [7.013, 9.946, 25.017], [5.399, 7.5, 21.715], [1.76, 2.028, 23.905], [8.855, 4.789, 18.481], [1.765, 8.654, 25.383], [8.76, 3.405, 25.378], [0.006, 3.434, 23.42], [1.332, 2.587, 17.792], [3.496, 8.792, 21.408], [8.668, 1.347, 19.858], [9.061, 6.274, 17.136], [7.01, 3.437, 23.426], [7.012, 0.914, 23.628], [8.763, 8.655, 25.391], [2.797, 2.834, 19.311], [1.723, 4.728, 21.129], [7.01, 4.694, 25.01], [5.658, 6.528, 19.842], [0.033, 8.606, 21.34], [7.256, 5.616, 19.249], [8.766, 0.597, 25.438], [0.052, 3.17, 14.44], [1.749, 2.272, 21.826], [6.025, 2.346, 12.897], [1.789, 10.297, 14.776], [6.728, 8.438, 19.586], [3.52, 8.687, 23.431], [6.4, 1.438, 16.576], [8.763, 7.282, 23.919], [3.882, 2.612, 12.486], [9.771, 4.957, 20.252], [5.54, 7.227, 15.793], [4.046, 1.113, 14.037], [8.712, 7.685, 21.838], [2.029, 0.985, 20.18], [6.564, 1.109, 11.164], [8.808, 5.882, 15.081], [9.574, 4.636, 13.279], [1.727, 9.831, 21.318], [8.005, 8.248, 12.133], [2.709, 1.475, 16.385], [5.984, 10.167, 17.915], [3.653, 8.983, 17.355], [5.805, 5.222, 13.017], [9.969, 9.874, 14.422], [0.525, 4.344, 18.089], [4.838, 6.654, 17.897], [3.746, 8.734, 12.71], [8.961, 8.417, 17.901], [7.711, 6.008, 11.998], [6.14, 0.93, 14.515], [6.794, 5.622, 14.984], [1.132, 6.005, 19.537], [4.706, 1.944, 10.471], [8.875, 3.665, 15.66], [10.189, 6.558, 11.586], [4.027, 0.11, 19.947], [0.09, 1.944, 16.22], [0.117, 9.121, 16.515]]}, "run_times": ["melt and quench of 2 cells with the learned potential PET-MAD, 64 runs (174 atoms): 2,977 to 5,186 s each on 4 vCPUs (AMD EPYC, Intel Xeon).", "r²SCAN relaxation in VASP, 128 runs (174 atoms): 2,202 to 7,858 s each on 16 vCPUs (AMD EPYC, Intel Xeon).", "HSE06 single point in VASP, 4 runs (174 atoms): 1,638 to 2,605 s each on 16 vCPUs (AMD EPYC, Intel Xeon)."]}